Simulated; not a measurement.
{"formula": "LiPrO2", "space_group": "P2_1/c", "property": "band gap", "method": {"name": "HSE06, without phonons or spin–orbit coupling", "program": "our DFT code"}, "notes": ["Real 4f levels can lie within the gap, and absorb light below it.", "Coordinates of k are in the reciprocal axes of the conventional cell.", "The remaining notes are on the crystal's structure and ground state.", "Pr is calculated as trivalent, with its 4f electrons held in the core, so their moment and levels are left out. Its PAW file is pslibrary's, regenerated with an added f projector that was set by agreement with VASP.", "Pr's filled 4f level can really lie above the anions' bands, and narrow the gap greatly. Pr₂O₃'s measured optical gap is 3.9 eV (quoted by Boust et al., arXiv:2110.00400), while in our test HSE06 gave 5.3 with Pr's 4f shell frozen."], "caution": "The crystal's structure or ground state is in some doubt; see the notes after the results.", "structure": {"cell": {"a": 5.813, "b": 6.146, "c": 5.827, "beta": 102.26}, "sites": [["Li", "4e", 0.1638, 0.1418, 0.1888], ["Pr", "4e", 0.2989, 0.57, 0.1984], ["O", "4e", 0.0733, 0.6305, 0.7961], ["O", "4e", 0.4084, 0.2386, 0.9838]], "relaxed_in": "r²SCAN", "starting_structure": "a calculated one from the Materials Project"}, "values": {"band_gap_eV": 4.96, "gap_type": "indirect", "valence_top_at": "Γ", "conduction_bottom_at": "zone-boundary point k = (0.5, 0, 0)", "least_direct_gap_eV": 5.27, "least_direct_gap_at": "zone-boundary point k = (0.5, 0, 0)"}, "ground_state": {"method": "r²SCAN", "program": "our DFT code", "energy_above_hull_meV_per_atom": 0, "band_gap_eV": 3.99, "magnetic_order_without_4f_moments": "none"}, "notes_on_the_results": {"notes": ["The remaining notes are on the crystal's structure and ground state.", "Learned potentials relaxed some other structures of this formula and put them higher, and DFT didn't calculate them, so one may still be lower."], "on_the_method": {"known_error": "In our tests on crystals other than halides to which it gave 4 to 6 eV, HSE06 missed 14 measured band gaps by 0.4 eV on average, nearly always too narrow, and 28 edges of absorption by as much, either way."}}, "run_times": {"this_property": ["Our DFT code, HSE06 single point with band energies (16 atoms, 30 k-points, bands at 8 k-points): 1.9 min on 16 vCPUs (AMD EPYC)."]}}